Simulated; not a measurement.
{"film": "amorphous In–Ga–Zn oxide (In:Ga:Zn = 1:1:4)", "defect": "two H in an oxygen vacancy", "method": "Plane-wave PAW DFT in VASP 6.6.1, with the potentials In_d, Ga_d_GW, Zn, O and H, at 450 eV, in a periodic amorphous cell of about 72 metal atoms, made self-consistent at the one k-point (¼, ¼, ¼). Each run begins with a rough one in PBEsol, which in a charged cell gives a BRMIX warning, as it starts from neutral atoms. Every run is a single point at a structure that r²SCAN relaxed in our DFT code, in a cell that a learned potential had quenched. A defect's structure is a minimum from a search about one site. It needn't be the lowest there, nor its charge the stable one. The cell has one defect for about 100 O, and a uniform background cancels any charge. Its O are matched to the perfect film's by the least movement, which also names any vacant site, and a distance from the defect is from the nearest of that site and its H. r²SCAN and LAK are meta-GGAs, and HSE06 is a screened hybrid. A quadrupole coupling, as NMR sees it, is C_Q = eQV_zz/h, where V_zz is the largest principal value in size of the electric field gradient at the nucleus, with the atoms at rest and no spin. η is that tensor's asymmetry, from 0 to 1, and near 1 the sign of C_Q means little. Q is 2.85783 for ²H, −25.58 for ¹⁷O, 772 for ¹¹⁵In, 107 for ⁷¹Ga and 122 for ⁶⁷Zn, in mb (Pyykkö, Mol. Phys. 116, 1328, 2018), the last good to 8%. The cores are frozen, so their polarisation is left out. The atoms described are any H, any hydroxyl's O, the nearest metal to any H on metal and, where electrons are trapped, the nearby metal or pair of metals whose spheres gain most s electrons in r²SCAN. Beside an H, those must also match the metals that hold the electrons in our DFT code. If that leaves no O or no metal, the most changed one is added, which is that within 4 Å whose 1s level the defect moves most, up or down. In, Ga and Zn count as bonded to O within 2.65, 2.35 and 2.5 Å, and to H within 2.45, 2.2 and 2.25, and H to O within 1.3.", "film's_making": "The film is modelled by 6 cubic, periodic and stoichiometric cells of 156 atoms, with no surface and no hydrogen of their own. A learned potential cooled each from a melt, at 10 K/ps from 1,900 to 700 K, at no pressure. 2 more of this film's cells were dropped for beginning to crystallise. r²SCAN relaxed the cells to zero pressure, though a cube keeps a shear stress of about 1 GPa, and aged them: it put a vacancy (neutral, and +2) or a proton at each O, or a hydride beside each metal atom, relaxed, undid that and relaxed again, and kept any form that was over 0.04 eV lower with no O–O or metal–metal bond. A wider search can still find lower ones. A sputtered or ALD film isn't made so, and its structure may differ.", "known_errors": "Against PySCF's r²SCAN with all electrons in 11 small molecules, the gradients at In, Ga and Zn were on average 10 to 12% too small with the usual potentials, and 2 to 4% with semicore ones, which free the next s and p shells. With either they were about 4% too small at O, and 3% too large at H. In four cells of amorphous InGaZnO₄, semicore potentials raised In's by 10%, Ga's by 9% and Zn's by 4%. No value here is corrected for that. In five defects' cells with the usual potentials, a cutoff of 600 eV or four k-points moved an element's in r²SCAN by under 1% on average. No larger cell was tried, and no second code has repeated a film.", "lab_check": "Against seven measured couplings of Zn, Ga and O in crystalline oxides and hydroxides, r²SCAN's median miss was 20%, which misses our bar of 15%, LAK's 20% and HSE06's 18%. r²SCAN's were 20 to 26% too small at three Ga, 43% at the one Zn, and up to 17% too large at three O. With semicore potentials, which we tried afterwards, its median miss was 18%. We found none at In or H, or in a film.", "series": "Quadrupole couplings: pairs of H in oxygen vacancies in amorphous In–Ga–Zn oxide (In:Ga:Zn = 1:1:4)", "cell": {"name": "cell 6, site 118", "atoms_with_no_defect": "In12 Ga12 Zn48 O84", "side_Å": 12.51, "film's_density_g/cm³": 5.7}, "charge": "0", "hydrogen_is": "two H on metals", "metals_about_the_vacant_site_in_the_perfect_film": "In2Zn2", "atoms_within_4_Å_of_the_defect_or_described_below,_by_their_numbers_in_this_cell,_xyz_in_Å": "the vacant site: -1.08 0.35 -1.58; H 155: 0.00 0.00 0.00; H 156: -1.57 0.88 -1.72; Zn 62: 1.61 0.42 0.01; Zn 46: -1.38 0.74 0.60; Zn 53: -3.15 0.45 -2.09; In 10: -0.17 1.62 -2.75; O 144: -2.56 -0.95 -0.11; O 143: 0.74 -0.29 -3.33; O 115: -0.09 -2.63 -0.18; O 81: -2.50 2.32 0.31; O 107: -1.36 3.47 -2.66; O 110: 1.54 1.75 -1.47; O 89: -0.52 1.40 2.34; In 2: 0.82 -1.85 -1.91; O 128: -2.93 -0.69 -3.67; O 138: -3.67 1.87 -3.47; O 88: 2.51 -0.88 -1.22; Zn 34: -2.48 3.64 -1.11; O 109: 2.39 0.20 1.81; Ga 14: -1.83 -2.52 -0.73; O 84: -1.18 -2.65 -2.55; O 86: -0.62 1.71 -4.79; Ga 18: -1.84 -2.04 -4.26; O 99: -5.09 -0.19 -2.01; In 0: 1.03 0.50 3.65; Zn 33: 2.88 -1.65 1.99; Zn 51: 2.62 0.35 -2.83; In 4: -2.59 3.39 -4.50", "nuclei": [{"nucleus": "²H of atom 155", "is": "an H on metal", "neighbours_(and_how_many_O_each_metal_has)": "Zn at 1.67 Å (3 O), Zn at 1.67 Å (3 O); nearest O at 2.64 and 2.73 Å", "C_Q_MHz": {"r²SCAN": 0.071, "LAK": 0.073, "HSE06": 0.074}, "η": {"r²SCAN": 0.3, "LAK": 0.31, "HSE06": 0.3}}, {"nucleus": "²H of atom 156", "is": "an H on metal", "neighbours_(and_how_many_O_each_metal_has)": "Zn at 1.68 Å (4 O), In at 1.89 Å (4 O); nearest O at 2.62 and 2.65 Å", "C_Q_MHz": {"r²SCAN": 0.061, "LAK": 0.063, "HSE06": 0.064}, "η": {"r²SCAN": 0.39, "LAK": 0.4, "HSE06": 0.39}}, {"nucleus": "¹⁷O of atom 84", "is": "the most changed O within 4 Å", "neighbours_(and_how_many_O_each_metal_has)": "Ga at 1.94 Å (4 O), Ga at 1.94 Å (4 O), Zn at 2.06 Å (4 O), In at 2.25 Å (5 O)", "from_the_defect_Å": 3.15, "in_the_perfect_film": "Ga at 1.88 Å (4 O), Zn at 1.95 Å (4 O), In at 2.16 Å (6 O)", "moved_from_there_Å": 0.16, "in_the_perfect_film_in_r²SCAN": {"C_Q_MHz": 2.83, "η": 0.72}, "C_Q_MHz": {"r²SCAN": -2.5, "LAK": -2.4, "HSE06": -2.57}, "η": {"r²SCAN": 0.54, "LAK": 0.54, "HSE06": 0.52}}, {"nucleus": "⁶⁷Zn of atom 62", "is": "the nearest metal to an H on metal", "neighbours": "O at 1.97, 2.00 and 2.00 Å; H at 1.67 Å; nearest metal Zn at 3.02 Å", "from_the_defect_Å": 1.67, "in_the_perfect_film": "O at 1.99, 2.02, 2.02 and 2.05 Å; nearest metal Zn at 3.07 Å", "moved_from_there_Å": 0.22, "in_the_perfect_film_in_r²SCAN": {"C_Q_MHz": 34.7, "η": 0.26}, "C_Q_MHz": {"r²SCAN": 16.2, "LAK": 16.5, "HSE06": 16.7}, "η": {"r²SCAN": 0.87, "LAK": 0.84, "HSE06": 0.88}}, {"nucleus": "⁶⁷Zn of atom 53", "is": "the nearest metal to an H on metal", "neighbours": "O at 1.96, 2.04, 2.04 and 2.50 Å; H at 1.68 Å; nearest metal Zn at 2.94 Å", "from_the_defect_Å": 1.68, "in_the_perfect_film": "O at 1.97, 1.98, 2.07, 2.15 and 2.48 Å; nearest metal Zn at 2.89 Å", "moved_from_there_Å": 0.24, "in_the_perfect_film_in_r²SCAN": {"C_Q_MHz": -18.1, "η": 0.18}, "C_Q_MHz": {"r²SCAN": -14.2, "LAK": -14.8, "HSE06": -14.9}, "η": {"r²SCAN": 0.31, "LAK": 0.31, "HSE06": 0.3}}], "other_atoms_within_4_Å": {"columns": "the atom (and its neighbours), its distance from the defect in Å, C_Q in MHz in the perfect film in r²SCAN, the same here in r²SCAN, LAK and HSE06, and η here in r²SCAN", "rows": ["Zn 46 (3 O and 1 H, was 4 O) 1.67 14.9 28.5 29.1 28.8 0.58", "In 10 (4 O and 1 H, was 5 O) 1.89 -174 175 170 187 0.57", "O 144 (GaZn3) 2.45 3.35 3.88 3.67 4.01 0.95", "O 143 (In2Zn2) 2.60 -2.27 2.54 2.47 -2.70 0.97", "O 115 (InGaZn) 2.64 3.75 4.92 4.56 5.15 0.11", "O 81 (GaZn2) 2.65 4.74 4.78 4.42 5.01 0.19", "O 107 (In2Zn2) 2.76 1.97 1.98 1.94 2.01 0.56", "O 110 (In2Zn2) 2.76 -2.63 2.98 -2.85 3.19 0.91", "O 89 (In2Zn2) 2.77 -2.45 2.74 2.63 2.85 0.36", "In 2 (5 O, was 6 O) 2.78 358 277 274 294 0.57", "O 128 (In2GaZn) 2.85 -2.24 -1.67 -1.61 -1.69 0.50", "O 138 (In2Zn2) 2.90 -3.27 -3.66 -3.52 -3.77 0.74", "O 88 (InZn3) 2.92 3.16 2.37 2.25 2.48 0.29", "Zn 34 (4 O) 2.97 17.9 19.1 19.4 19.5 0.65", "O 109 (InZn3) 3.00 -2.22 1.96 1.76 2.00 0.77", "Ga 14 (4 O) 3.08 15.1 20.1 20.1 20.9 0.26", "O 86 (In2Zn2) 3.32 2.17 2.88 2.65 3.05 0.38", "Ga 18 (4 O) 3.67 -28.9 -25.4 -25.5 -26.6 0.59", "O 99 (InGaZn2) 3.69 3.01 3.03 2.87 3.13 0.65", "In 0 (6 O) 3.82 251 -184 -181 -193 0.88", "Zn 33 (4 O) 3.87 34.6 30.1 30.6 31.0 0.85", "Zn 51 (5 O) 3.87 22.1 -28.6 -29.0 -29.5 0.97", "In 4 (6 O) 3.89 192 169 168 179 0.58"]}, "run_times": ["r²SCAN ground state, with core levels and field gradients, in VASP, 2 runs (156 to 157 atoms): 698 to 728 s each on 16 vCPUs (AMD EPYC, Intel Xeon).", "LAK ground state, with core levels and field gradients, in VASP (157 atoms): 810 s on 16 vCPUs (Intel Xeon).", "HSE06 ground state, with core levels and field gradients, in VASP (157 atoms): 3,259 s on 16 vCPUs (Intel Xeon)."]}